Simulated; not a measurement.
{"formula": "ThRh3", "space_group": "Pm-3m", "property": "relaxed structure and ground state", "method": {"name": "PBEsol", "program": "dft", "in_general": "The crystal is relaxed with density functional theory in a plane-wave PAW code, using PBEsol, a GGA functional, with spin. DFT starts from a learned potential's guess (PET-MAD or PET-OMat) where that lies near the starting structure, and from the starting structure too where the guess goes far. A few collinear magnetic orders are tried wherever a moment survives, and the relaxation keeps the starting symmetry unless such an order lowers it. All this is at 0 K, for perfectly ordered crystals, without zero-point energy, spin–orbit coupling, a Hubbard U or long-range dispersion forces."}, "notes": ["Thorium has no stable isotope, so this crystal is radioactive."], "values": {"volume_Å3_per_atom": 16.83, "density_g_per_cm3": 13.34, "formation_energy_eV_per_atom": -0.681, "band_gap_eV": 0.0, "magnetic_order": "none"}, "structure": {"cell": {"a": 4.068}, "sites": [["Th", "1a", 0, 0, 0], ["Rh", "3c", 0, 0.5, 0.5]], "relaxed_in": "PBEsol", "starting_structure": "a measured one from the Crystallography Open Database", "before_relaxation": {"space_group": "Pm-3m", "cell": {"a": 4.146}, "sites": [["Th", "1a", 0, 0, 0], ["Rh", "3c", 0, 0.5, 0.5]]}}, "measured": ["Measured at an unlisted temperature: a = 4.146 Å (Murabayashi and Kleykamp, Journal of the Less-Common Metals 39, 235, 1975; COD 1522560). The relaxed volume is 5.5% smaller."], "notes_on_the_results": {"notes": ["Relaxed ThRh₃: space group Pm-3m, 4 atoms in the primitive cell, 16.83 Å³ per atom, 13.34 g/cm³", "Neighbours: Th has 12 Rh at 2.88 Å [cuboctahedron]. Rh has 4 Th at 2.88 Å and 8 Rh at 2.88 Å [cuboctahedron].", "Formation energy: −0.681 eV per atom, from fcc Th (space group Fm-3m) and fcc Rh (space group Fm-3m).", "Magnetism: no moments. No lower state came from starting with parallel spins.", "Band gap (PBEsol): none, so it is a metal. The density of states at the Fermi level, averaged over about 0.1 eV, is 0.78 per eV per atom."]}, "run_times": {"this_calculation": ["PBEsol single point, 4 runs (4 atoms): from 3 s (128 k-points, spin-polarised) to 5 s (500 k-points, spin-polarised, light settings) on 4 vCPUs (AMD EPYC), summing to 17 s.", "PBEsol relaxation, 2 runs (4 atoms): 5 s (9×9×9 k-mesh, 6 steps) and 13 s (3,456 k-points, 4 steps) on 4 vCPUs (AMD EPYC).", "PBEsol single point with band energies (4 atoms, 686 k-points, bands at 140 k-points): 8 s on 4 vCPUs (AMD EPYC).", "Together these used 2.9 vCPU-minutes."]}}